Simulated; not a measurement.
{"formula": "K2Sc2US6", "space_group": "C2/m", "property": "magnetic ordering temperature, exchange couplings and magnons", "method": {"name": "r²SCAN+rVV10 fit to collinear orders' energies, with a classical Monte Carlo", "program": "The DFT code and UppASD 6.0.2", "known_error": "Our tests had too few crystals with such spins to give its error."}, "notes": ["These values belong to the calculated collinear order, which may well not be the real one, and another order would have others.", "The couplings are from the energies of collinear orders, with the relaxed crystal held. 10 runs were made, in cells of up to 22 atoms. The k-meshes have 30 to 45 points. The order's distortion, which is averaged out of the structure, is left out of these runs too. It lowers the calculated order, so the model can understate that order's stability and its ordering temperature.", "The Curie–Weiss temperature is much rougher than an ordering temperature, and can have the wrong sign where couplings compete.", "With the same couplings, quantum spins S would have mean-field and Curie–Weiss temperatures (S + 1)/S times as large as these classical ones.", "The remaining notes are on the crystal's structure and ground state.", "A partly filled 5f shell has several states in r²SCAN, and a calculation can end in one that is up to 0.1 eV per atom above the lowest, with another gap and another ranking of the magnetic orders.", "The ground state's moments on uranium are the spins alone, without the orbital moments that spin–orbit coupling brings. The real moments on uranium, and their order, may be quite different, or they may vanish.", "r²SCAN puts the filled 5f levels of uranium too high and the empty ones too low, so the real gap may be much wider than r²SCAN's.", "With spin–orbit coupling a gap in r²SCAN+rVV10 is usually too narrow, so it needn't be nearer the real one than the gap without.", "r²SCAN+rVV10 can choose the wrong magnetic order, or give one to a crystal that really has none."], "caution": "Some of these results are doubtful; see the notes after them.", "structure": {"cell": {"a": 6.629, "b": 11.608, "c": 7.706, "beta": 106.73}, "sites": [["K", "4g", 0, 0.1654, 0], ["Sc", "4h", 0, 0.3327, 0.5], ["U", "2c", 0, 0, 0.5], ["S", "4i", 0.2799, 0, 0.3067], ["S", "8j", 0.235, 0.1728, 0.6929]], "relaxed_in": "r²SCAN+rVV10", "starting_structure": "a calculated one from the Alexandria database"}, "values": {"neel_temperature_K": null}, "ground_state": {"method": "r²SCAN+rVV10", "program": "dft", "energy_above_hull_meV_per_atom": 9, "magnetic_order": "antiferromagnetic"}, "notes_on_the_results": {"notes": ["Because of the f moments of U, none of the figures below is given as a value.", "They are fitted to E = −Σ J e·e over pairs of unit vectors, so a positive J favours parallel spins. There are 4 couplings, out to 8.6 Å, which take in those of longer bonds. Of the couplings, 1 is too small to tell from none, and taken as none. The fit misses the energies by 0.00 meV per spin, where those energies span 0.26 meV per spin. The spins are U 2.0 μB, by the orders' net moments. Spin–orbit coupling is left out, and the functional describes the f moments of U badly, so what follows may be far from the truth. One of the orders lies 0.24 meV per spin below the calculated order.", "The chief couplings in meV, each with the first atom's number of such neighbours and how their spins lie: U–U +0.09 (2 at 6.63 Å, opposed), +0.03 (4 at 6.68 Å, half opposed), +0.01 (2 at 7.71 Å, parallel).", "All of one atom's couplings add up to: U −0.16 meV. In such a sum each counts as positive where it favours this order. In the model, parallel spins lie 0.23 meV per spin below this order, with the structure held.", "Cooled in UppASD, the model ends in another collinear order, 0.23 meV per spin below this order. In that state the U–U pairs at 6.63 Å that are opposed in this order have a mean cosine of +1.00, and the U–U pairs at 6.68 Å that are opposed in this order have a mean cosine of +1.00.", "In a classical Monte Carlo (UppASD) the cooled state orders at 0.77 K, against 1.2 K in mean field. That state isn't the collinear order that was calculated. The Curie–Weiss temperature is +1.2 K for these classical spins.", "The remaining notes are on the crystal's structure and ground state.", "In its magnetic order, a distortion strains the crystal by up to 0.3% and shifts atoms by up to 0.01 Å, which is averaged out in the structure that is given."]}, "run_times": {"this_property": ["r²SCAN+rVV10 single point, 10 runs (22 atoms, spin-polarised): from 16 s (40 k-points) to 68 s (30 k-points) on 16 vCPUs, summing to 5.2 min.", "UppASD, classical Heisenberg Monte Carlo temperature scan with the model's ground state (2 spins and 8 couplings per cell, supercells of some thousands of spins): 19 s on 16 vCPUs (Intel Xeon).", "Together these used 89 vCPU-minutes."]}}